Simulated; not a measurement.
{"material": "amorphous SiO₂/largely crystalline HfO₂ with an oxide layer of Tc", "family": "dipole layers between amorphous silica and largely crystalline hafnia", "design": {"dopant": "Tc", "codopant": null, "share": 50}, "added_cations_1e14_per_cm2": {"Tc": 7.26}, "method": "Learned potentials made this structure. NEP89 quenched the two films, and PET-MAD relaxed them, and then, with every mass set to 25 u, melted the middle of the stack at 5000 K, held it at 3200 K for 4.5 ps, cooled it to 1400 K in 9 ps and then to 100 K, and relaxed it. r²SCAN at 500 eV (PAW, Γ point, dipole correction) then relaxed it for up to 12 steps, towards 0.12 eV/Å. Atoms tagged 0 stayed where the potentials put them, and those tagged 2 moved as one body. The undoped stacks' and crystalline oxides' values were calculated beforehand in the DFT code, with the same PAW files. A threshold shift is the vacuum step of a blank, which is the same stack with a layer of HfO₂, less this stack's. In trials with Tc alone, no chain of bonds joined the silica to the hafnia in 8 of 11 cells. The shift of such a cell is that of two separate faces with the oxide between them, and not of a bonded gate stack.", "check_against_measurements": "This method missed its check: for six elements, differences between mean shifts were 0.32 V off, where 0.25 was allowed and predicting no change gives 0.44. That supports a large change's direction, and not its size. The other quantities are unchecked. No measured shift was compared for Tc.", "limits": "There is no silicon channel, gate metal or fixed charge, and the layer was put at the interface by hand. The potentials have no explicit long-range electrostatics. PET-MAD's energies favour large dipoles more than r²SCAN's do, so it probably exaggerates differences between layers. The slab's free faces can set its gap. The melt's height is fixed by an assumed volume for each oxide, which the added thickness mostly repeats.", "note": "This is one small glass. Its step scatters from glass to glass by 0.6 to 1.2 V, depending on the layer, so only the mean of many is a prediction. A state's shares are as the DFT code divides it among the atoms, and another division would give other shares.", "zero_of_the_shifts": "The blank only adds HfO₂ to HfO₂, which should shift nothing, yet its vacuum step lies 0.26 ± 0.05 V from that of the stack with no layer, for an unknown cause. So the zero of these shifts is unsure by about that much, and those from the blank were mostly more negative than the measured ones.", "r2SCAN": {"vacuum_step_hafnia_less_silica_eV": -3.08, "slab_gap_eV": 0.989, "highest_filled_state_shares": {"Si": 0.04, "O": 0.96, "Hf": 0.0, "Tc": 0.0}, "lowest_empty_state_shares": {"Si": 0.0, "O": 0.48, "Hf": 0.03, "Tc": 0.48}, "threshold_shift_V": 1.227, "largest_force_left_eV_per_angstrom": 0.293, "dopants": {"Tc": {"effective_coordination_number": 3.91, "oxygen_bond_angstrom": 1.72, "share_of_its_oxygens_on_Si": 0.0, "share_of_its_oxygens_on_Hf": 0.45}}, "Si_O_Si_bridges": 48, "oxygens_on_one_Si": 0, "O_O_bonds": 0}, "structure_from_the_learned_potentials": {"cell_angstrom": [10.5, 10.5, 32.0], "elements": "Si Si Si O O O O O Si O O O O O O O O O Si O Si O O O Si O O O O O Si O Si O O Si Si O Si Si Si O O O Si O O O Si O O Si O Si Si O O O O O O O O Si O O O Si Si O Si Si Hf O O Hf Hf O Hf O O O O O O Hf O Hf O Hf Hf O O Hf Hf O O O O Hf O O Hf O O O O Hf Hf Hf O Hf O O O O O Hf O O O O O Hf O Hf Hf O Hf O O O Hf O Hf O O O O O Hf O O O O O O O O O O O Tc O O O O O O O Tc O O Tc O Tc O O O O Tc O O Tc Tc Tc O O O O", "tags": "101000110010010110110100101010110101100011110110011011010001100101011000122122212221121222221212122211121121112211112121112121221111222221211121111111111111111111111111111111111111", "positions_angstrom": [[4.955, 8.102, 11.129], [5.356, 6.507, 5.66], [5.49, 1.665, 9.012], [4.18, 5.397, 5.499], [1.628, 4.806, 5.428], [1.114, 8.47, 7.594], [4.588, 2.473, 10.083], [4.772, 3.923, 12.218], [8.049, 5.33, 5.872], [6.78, 2.412, 8.325], [9.286, 7.514, 15.177], [6.089, 2.103, 5.808], [2.906, 4.525, 7.723], [2.803, 2.118, 12.121], [0.042, 10.028, 5.796], [8.701, 3.161, 11.357], [5.007, 6.671, 11.921], [6.75, 5.894, 5.067], [2.941, 5.594, 8.944], [5.909, 9.215, 11.836], [1.043, 8.726, 6.002], [5.487, 7.951, 9.595], [2.514, 9.02, 5.443], [9.442, 9.755, 8.128], [0.336, 1.789, 9.273], [4.476, 9.098, 7.346], [3.391, 8.536, 10.988], [7.927, 3.803, 6.38], [1.813, 10.131, 12.234], [8.487, 1.21, 6.577], [9.68, 4.179, 10.548], [1.608, 1.214, 10.081], [0.017, 8.71, 8.752], [2.886, 7.261, 19.65], [3.513, 2.834, 5.786], [1.567, 1.15, 11.718], [9.105, 1.576, 11.439], [0.571, 7.324, 5.342], [4.574, 1.642, 6.16], [4.758, 7.742, 8.18], [4.35, 2.431, 11.701], [9.479, 1.148, 9.915], [6.112, 0.424, 9.867], [5.338, 1.272, 12.253], [0.358, 5.767, 5.781], [0.263, 3.365, 9.628], [0.878, 9.156, 10.028], [5.62, 6.753, 7.243], [9.351, 6.058, 8.306], [10.463, 5.099, 11.636], [8.856, 5.032, 9.449], [4.083, 9.208, 5.766], [1.599, 5.848, 9.821], [1.318, 5.952, 11.437], [9.804, 0.37, 7.0], [9.666, 7.404, 9.123], [4.896, 7.964, 5.041], [0.142, 5.61, 7.401], [4.504, 1.344, 7.764], [7.873, 0.633, 11.903], [4.086, 5.166, 10.006], [0.369, 1.413, 7.704], [4.37, 0.25, 5.342], [4.16, 5.305, 11.632], [9.456, 5.36, 5.045], [1.149, 7.484, 11.938], [3.315, 7.041, 8.347], [1.822, 8.812, 11.303], [6.338, 0.248, 11.482], [8.207, 6.273, 7.192], [3.06, 4.377, 6.1], [7.349, 2.369, 6.789], [4.579, 1.37, 18.303], [9.945, 5.247, 26.903], [6.449, 8.054, 26.958], [8.081, 0.078, 22.835], [1.199, 9.205, 26.527], [9.947, 10.497, 26.904], [8.196, 3.954, 26.532], [6.839, 4.232, 22.269], [1.197, 7.735, 25.137], [1.196, 5.21, 24.945], [2.946, 5.247, 26.898], [3.731, 2.902, 19.562], [3.79, 9.152, 14.945], [2.947, 1.371, 25.428], [4.549, 1.146, 21.393], [8.199, 9.204, 26.532], [6.444, 2.804, 26.959], [6.446, 1.368, 25.434], [1.196, 3.955, 26.526], [8.195, 2.483, 25.145], [5.766, 8.447, 19.619], [2.948, 6.621, 25.428], [8.206, 5.63, 22.783], [4.705, 10.46, 24.946], [5.758, 10.488, 17.388], [2.948, 8.057, 26.954], [4.702, 5.211, 24.947], [4.697, 3.954, 26.529], [9.979, 1.184, 23.307], [1.293, 3.183, 22.717], [2.877, 2.467, 21.531], [8.198, 7.734, 25.142], [4.029, 8.743, 21.732], [8.164, 1.684, 21.547], [8.196, 5.208, 24.948], [4.873, 5.37, 22.698], [1.187, 5.208, 22.713], [3.488, 4.999, 19.509], [4.7, 7.735, 25.14], [9.945, 1.368, 25.431], [6.432, 6.536, 23.338], [0.646, 6.39, 21.006], [6.56, 2.88, 14.55], [9.629, 4.355, 22.02], [8.196, 10.458, 24.949], [6.962, 9.899, 18.717], [6.446, 5.245, 26.906], [8.78, 0.305, 19.24], [10.223, 8.517, 19.639], [7.617, 6.276, 18.96], [1.195, 10.46, 24.944], [10.09, 2.496, 21.632], [9.95, 8.056, 26.955], [4.858, 10.358, 22.834], [4.701, 9.205, 26.529], [1.195, 2.484, 25.137], [1.072, 10.392, 22.79], [2.292, 4.469, 20.988], [8.608, 7.15, 21.382], [9.616, 9.394, 22.28], [6.448, 6.618, 25.432], [4.698, 2.485, 25.139], [9.946, 6.62, 25.43], [6.448, 10.495, 26.907], [2.948, 10.497, 26.897], [8.088, 8.89, 17.399], [2.945, 2.807, 26.952], [2.972, 6.084, 23.246], [6.232, 2.475, 21.356], [2.89, 0.835, 23.25], [9.947, 2.806, 26.956], [5.116, 2.807, 17.088], [2.251, 5.243, 17.926], [6.579, 9.46, 22.323], [6.192, 1.124, 19.59], [8.234, 10.022, 14.76], [8.913, 1.806, 16.988], [1.327, 8.608, 21.964], [5.086, 5.402, 18.132], [6.779, 3.668, 19.648], [8.044, 8.57, 15.598], [9.981, 5.35, 17.38], [4.084, 8.254, 17.584], [3.879, 2.302, 14.617], [0.052, 1.535, 12.239], [1.218, 4.952, 15.286], [4.479, 3.424, 22.328], [4.726, 4.875, 15.129], [4.032, 8.49, 19.982], [10.072, 2.693, 19.576], [1.609, 8.693, 16.489], [6.75, 4.944, 18.424], [3.168, 0.48, 17.07], [5.1, 3.242, 15.296], [2.634, 5.386, 12.191], [7.433, 4.459, 16.974], [0.812, 2.923, 17.138], [3.509, 10.049, 19.488], [10.243, 7.879, 21.166], [6.563, 7.877, 15.192], [1.197, 1.133, 21.2], [3.187, 9.267, 16.502], [9.825, 1.405, 18.337], [0.916, 4.624, 16.902], [10.07, 6.454, 23.379], [4.742, 5.891, 20.807], [6.347, 1.314, 23.298], [0.642, 0.446, 17.97]]}, "structure_after_r2SCAN": {"cell_angstrom": [10.5, 10.5, 32.0], "elements": "Si Si Si O O O O O Si O O O O O O O O O Si O Si O O O Si O O O O O Si O Si O O Si Si O Si Si Si O O O Si O O O Si O O Si O Si Si O O O O O O O O Si O O O Si Si O Si Si Hf O O Hf Hf O Hf O O O O O O Hf O Hf O Hf Hf O O Hf Hf O O O O Hf O O Hf O O O O Hf Hf Hf O Hf O O O O O Hf O O O O O Hf O Hf Hf O Hf O O O Hf O Hf O O O O O Hf O O O O O O O O O O O Tc O O O O O O O Tc O O Tc O Tc O O O O Tc O O Tc Tc Tc O O O O", "tags": "101000110010010110110100101010110101100011110110011011010001100101011000122122212221121222221212122211121121112211112121112121221111222221211121111111111111111111111111111111111111", "positions_angstrom": [[4.955, 8.113, 11.117], [5.356, 6.507, 5.66], [5.49, 1.67, 9.009], [4.18, 5.397, 5.499], [1.628, 4.806, 5.428], [1.114, 8.47, 7.594], [4.587, 2.472, 10.091], [4.783, 3.941, 12.229], [8.049, 5.33, 5.872], [6.78, 2.412, 8.325], [9.884, 7.625, 15.55], [6.089, 2.103, 5.808], [2.906, 4.525, 7.723], [2.842, 2.099, 12.176], [0.042, 10.028, 5.796], [8.724, 3.147, 11.356], [5.003, 6.684, 11.918], [6.75, 5.894, 5.067], [2.943, 5.593, 8.936], [5.892, 9.232, 11.842], [1.043, 8.726, 6.002], [5.496, 7.955, 9.593], [2.514, 9.02, 5.443], [9.442, 9.755, 8.128], [0.36, 1.786, 9.274], [4.476, 9.098, 7.346], [3.39, 8.536, 10.968], [7.927, 3.803, 6.38], [1.833, 10.126, 12.233], [8.487, 1.21, 6.577], [9.69, 4.176, 10.543], [1.64, 1.236, 10.097], [0.017, 8.71, 8.752], [3.427, 7.444, 19.898], [3.513, 2.834, 5.786], [1.594, 1.15, 11.731], [9.13, 1.565, 11.444], [0.571, 7.324, 5.342], [4.574, 1.642, 6.16], [4.758, 7.742, 8.18], [4.374, 2.442, 11.708], [9.517, 1.129, 9.93], [6.112, 0.436, 9.878], [5.388, 1.309, 12.274], [0.358, 5.767, 5.781], [0.275, 3.361, 9.631], [0.875, 9.169, 10.029], [5.62, 6.753, 7.243], [9.351, 6.058, 8.306], [10.474, 5.095, 11.638], [8.862, 5.026, 9.45], [4.083, 9.208, 5.766], [1.603, 5.851, 9.816], [1.324, 5.955, 11.425], [9.804, 0.37, 7.0], [9.671, 7.402, 9.127], [4.896, 7.964, 5.041], [0.142, 5.61, 7.401], [4.504, 1.344, 7.764], [7.895, 0.62, 11.906], [4.09, 5.165, 9.999], [0.369, 1.413, 7.704], [4.37, 0.25, 5.342], [4.165, 5.315, 11.616], [9.456, 5.36, 5.045], [1.156, 7.485, 11.937], [3.315, 7.041, 8.347], [1.823, 8.813, 11.29], [6.352, 0.257, 11.484], [8.207, 6.273, 7.192], [3.06, 4.377, 6.1], [7.349, 2.369, 6.789], [5.257, 1.855, 18.417], [10.479, 5.402, 27.186], [6.982, 8.209, 27.242], [8.604, 0.25, 23.109], [1.733, 9.36, 26.811], [10.481, 10.652, 27.188], [8.73, 4.109, 26.816], [7.374, 4.403, 22.533], [1.731, 7.89, 25.42], [1.729, 5.366, 25.228], [3.48, 5.402, 27.182], [4.346, 3.148, 19.839], [4.784, 9.814, 15.279], [3.481, 1.526, 25.712], [5.098, 1.298, 21.631], [8.733, 9.359, 26.815], [6.978, 2.959, 27.243], [6.98, 1.523, 25.717], [1.73, 4.11, 26.81], [8.728, 2.638, 25.429], [6.158, 8.8, 19.772], [3.482, 6.776, 25.712], [8.74, 5.799, 23.069], [5.239, 10.615, 25.23], [6.224, 10.785, 17.587], [3.482, 8.212, 27.238], [5.236, 5.366, 25.23], [5.231, 4.11, 26.813], [10.508, 1.366, 23.586], [1.847, 3.347, 22.994], [3.426, 2.646, 21.77], [8.732, 7.889, 25.426], [4.542, 8.959, 21.935], [8.684, 1.856, 21.832], [8.73, 5.363, 25.232], [5.414, 5.508, 22.978], [1.727, 5.356, 22.995], [4.004, 5.228, 19.773], [5.234, 7.89, 25.424], [10.479, 1.524, 25.715], [6.97, 6.69, 23.63], [1.199, 6.566, 21.294], [7.083, 3.178, 14.528], [10.176, 4.52, 22.337], [8.73, 10.614, 25.233], [7.448, 10.167, 18.881], [6.98, 5.4, 27.189], [9.325, 0.456, 19.509], [10.769, 8.723, 19.985], [8.008, 6.613, 19.421], [1.729, 10.615, 25.228], [10.615, 2.666, 21.9], [10.484, 8.211, 27.238], [5.39, 10.543, 23.095], [5.235, 9.36, 26.813], [1.729, 2.639, 25.421], [1.609, 10.581, 23.074], [2.818, 4.63, 21.247], [9.16, 7.324, 21.675], [10.154, 9.554, 22.616], [6.982, 6.773, 25.716], [5.232, 2.64, 25.423], [10.48, 6.775, 25.714], [6.981, 10.65, 27.191], [3.482, 10.652, 27.181], [8.534, 9.114, 17.598], [3.479, 2.962, 27.236], [3.506, 6.242, 23.53], [6.768, 2.662, 21.587], [3.433, 1.004, 23.53], [10.481, 2.961, 27.24], [5.849, 3.211, 17.17], [2.772, 5.284, 18.158], [7.106, 9.638, 22.584], [6.751, 1.416, 19.799], [8.461, 9.86, 14.81], [9.051, 2.044, 17.355], [1.877, 8.797, 22.265], [5.597, 5.667, 18.389], [7.289, 3.932, 19.898], [8.502, 8.534, 15.849], [10.569, 6.053, 18.068], [4.334, 8.695, 17.819], [4.404, 2.558, 14.816], [0.075, 1.525, 12.252], [1.368, 5.532, 15.7], [5.009, 3.558, 22.637], [5.26, 5.159, 15.133], [4.438, 8.805, 20.182], [10.507, 2.878, 19.862], [2.274, 9.453, 16.155], [7.269, 5.274, 18.742], [3.71, 1.002, 17.41], [5.664, 3.544, 15.34], [2.64, 5.388, 12.184], [8.108, 4.909, 17.344], [0.754, 3.428, 17.385], [3.734, 10.286, 19.799], [10.794, 8.042, 21.495], [7.133, 7.568, 15.627], [1.726, 1.316, 21.478], [3.816, 9.862, 16.635], [10.175, 1.678, 18.547], [1.208, 5.087, 17.298], [10.61, 6.631, 23.662], [5.281, 6.01, 21.102], [6.871, 1.473, 23.586], [1.01, 0.871, 17.951]]}, "run_times": ["melt and quench of 2 cells with the learned potential PET-MAD, 64 runs (180 atoms): 2,883 to 8,793 s each on 4 vCPUs (AMD EPYC, Intel Xeon).", "r²SCAN relaxation, 114 runs (180 atoms): 167 to 1,161 s each on 16 vCPUs (AMD EPYC, Intel Xeon).", "HSE06 single point, 4 runs (180 atoms): 916 to 1,909 s each on 16 vCPUs (AMD EPYC, Intel Xeon).", "r²SCAN relaxation (180 atoms): 895 s on 16 vCPUs (AMD EPYC)."]}